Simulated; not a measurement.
{"formula": "Pb2TeO5", "space_group": "C2/c", "property": "dielectric response", "method": {"name": "r²SCAN perturbation theory, at 0 K", "program": "dft", "known_error": "In our tests of r²SCAN on salts of Pb or Bi, without spin–orbit coupling, the static permittivity was typically 17% from the measured one and up to 68% (12 crystals), and no electronic permittivity under 10 was compared with a measurement."}, "notes": ["The indices and the reflectance, at normal incidence, hold well below the gap and above the vibrations, and the polarisability is by Clausius and Mossotti's relation. A single permittivity is a mean over directions, and the single index and the reflectance follow from the mean electronic permittivity. The principal indices are listed lowest first, and the birefringence is their spread.", "Tensors have x along a and y in the plane of a and b, and a Born tensor is that of the atom at its site's listed position, with a row for each direction of the field. An element's sites are numbered in the structure's order.", "The listed frequencies are harmonic, at Γ and transverse, with each degenerate set given once. Stability away from Γ wasn't calculated.", "The remaining notes are on the crystal's structure and ground state.", "The gap in r²SCAN is typically 20 to 30% too narrow, by our tests.", "With spin–orbit coupling a gap in r²SCAN is usually too narrow, so it needn't be nearer the real one than the gap without."], "values": {"static_permittivity": 26.3, "electronic_permittivity": 5.32, "ionic_permittivity": 21.0, "refractive_index": 2.31, "principal_refractive_indices": [2.263, 2.307, 2.348], "birefringence": 0.086, "reflectance_below_the_gap": 0.156, "electronic_polarisability_Å3_per_formula_unit": 16.7, "static_permittivity_tensor": [[24.5, 0, 7.1], [0, 22.0, 0], [7.1, 0, 32.4]], "electronic_permittivity_tensor": [[5.13, 0, -0.03], [0, 5.52, 0], [-0.03, 0, 5.32]], "born_charges_e": [{"site": "Pb", "mean": 3.39, "tensor": [[3.23, -0.09, 0.06], [-0.21, 3.54, 0.55], [0.11, 0.28, 3.41]]}, {"site": "Te", "mean": 5.69, "tensor": [[5.68, -0.26, -0.23], [0.37, 5.91, 0.4], [-0.49, 0.96, 5.47]]}, {"site": "O1", "mean": -2.55, "tensor": [[-2.13, 0, 1.09], [0, -2.13, 0], [1.03, 0, -3.37]]}, {"site": "O2", "mean": -2.51, "tensor": [[-2.52, -0.36, 0.1], [-0.38, -2.91, -0.37], [0.11, -0.43, -2.1]]}, {"site": "O3", "mean": -2.45, "tensor": [[-2.49, -0.31, -0.59], [-0.44, -2.51, 0.4], [-0.5, 0.36, -2.36]]}], "infrared_active_frequencies_cm-1": [51, 63, 74, 97, 101, 131, 143, 180, 200, 234, 251, 284, 305, 333, 356, 376, 392, 406, 453, 558, 591, 594, 640, 651], "permittivity_that_each_adds": [0.41, 0.0, 6.23, 0.02, 3.09, 3.79, 0.0, 0.09, 0.16, 3.16, 0.06, 0.08, 0.7, 0.26, 0.76, 0.13, 0.41, 0.75, 0.04, 0.18, 0.02, 0.39, 0.24, 0.0], "other_optical_frequencies_cm-1": [42, 67, 68, 73, 94, 100, 129, 183, 196, 242, 321, 325, 377, 417, 442, 445, 536, 542, 551, 686, 691], "highest_polar_longitudinal_frequency_cm-1": 706}, "structure": {"cell": {"a": 13.125, "b": 5.761, "c": 7.564, "beta": 123.87}, "sites": [["Pb", "8f", 0.1587, 0.4907, 0.0026], ["Te", "4a", 0, 0, 0], ["O", "4e", 0, 0.1247, 0.25], ["O", "8f", 0.0553, 0.2978, 0.6282], ["O", "8f", 0.165, 0.1102, 0.1304]], "relaxed_in": "r²SCAN", "starting_structure": "a measured one from the Crystallography Open Database"}, "ground_state": {"method": "r²SCAN", "program": "dft", "energy_above_hull_meV_per_atom": 0, "magnetic_order": "none"}, "notes_on_the_results": {"notes": ["Of the 21.0 that the ions add to the mean permittivity, 6.23 comes from the vibration at 74 cm⁻¹ (kinetic energy 42% Te, 37% Pb and 21% O), 3.79 from that at 131 cm⁻¹ (38% O, 31% Te and 31% Pb) and 3.16 from that at 234 cm⁻¹ (74% O and 25% Te). The lowest vibration that adds 0.1 or more is at 51 cm⁻¹ (83% Pb and 11% Te), and adds 0.41. The polar vibrations' mean frequency, weighted by what each adds and taken over inverse squares, is 105 cm⁻¹.", "The lowest optical vibration's kinetic energy is 93% Pb, and the highest one's 100% O.", "The structure's symmetry forbids piezoelectricity."]}, "run_times": {"this_property": ["r²SCAN DFPT Γ-point phonons, permittivity and Born charges with their ground state (16 atoms, 72 k-points, further k-points of its own for the field's response): 2.5 min on 4 vCPUs (Intel Xeon 6975P-C)."]}}